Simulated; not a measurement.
{"series": "Capture at the (+5/+4) level of P on an anion's site, in several hosts", "what_changes": "the host", "about": "These values are gathered from the members' own records, and the series may have further members that aren't given here. A pair of members is compared in the methods that have both. The methods disagree on it if two put it in opposite orders, each by more than any stated margin, and it's otherwise too close to tell if one is within that margin. Signs are counted likewise. A percentage is null where the mean size is within the margin. Agreement between methods doesn't show that they're right.", "quantities": [{"quantity": "the level above the valence band, in eV", "methods_and_checks": ["DFT, in supercells of 120 to 224 sites, with the screened hybrid HSE06, r²SCAN with 1/ε∞ of exact exchange (DD-r²SCAN), the middle-range hybrid HISS and plain r²SCAN. Each has its own band edges and its own curves, along the line between the two charges' minima. A small v is a vacancy. HSE06's levels passed their lab check, missing 55 measured ones, mostly in Si, Ge and GaN, by 0.13 eV on average (10% of the gap), while HISS's and r²SCAN's failed it. HSE06's differences within a host missed by 0.14 eV, nearly their own mean size, its only three in oxides were about 0.4 eV too shallow, and no gate oxide or silicon nitride was checked."], "members": [{"member": "P_O in β-Ga₂O₃", "note": "It lies on site 2 of O's 3 kinds (4 Ga at a mean 2.01 Å in the crystal). +4 is never the stable charge. Its own record has further notes. In P_O(+5), P has left its site. In P_O(+4), P has left its site. The search for starts, in HSE06 or r²SCAN, met a state well under its own lowest P_O(+5), at this charge or another, in which the host had rearranged further or another defect had formed. That state wasn't taken as a start.", "HSE06": 2.86, "DD-r²SCAN": 3.5, "HISS": 3.5}, {"member": "P_O in rock-salt MgO", "note": "+4 is never the stable charge. Its own record has further notes. In P_O(+5), P has left its site. In P_O(+4), P has left its site.", "HSE06": 2.09, "DD-r²SCAN": 3.16, "HISS": 2.73, "r²SCAN": 1.1}, {"member": "P_O in α-quartz SiO₂", "note": "Its own record has further notes. In P_O(+5), P has left its site. In P_O(+4), P has left its site.", "HSE06": 1.32, "DD-r²SCAN": 2.72, "HISS": 1.92, "r²SCAN": 0.08}, {"member": "P_O in α-Al₂O₃", "note": "Its own record has further notes. In P_O(+5), P has left its site. In P_O(+4), P has left its site.", "HSE06": 2.19, "DD-r²SCAN": 3.11, "HISS": 2.74, "r²SCAN": 1.38}]}, {"quantity": "the mean of the two charges' relaxation energies, in eV", "methods_and_checks": ["DFT, in supercells of 120 to 224 sites, with the screened hybrid HSE06, r²SCAN with 1/ε∞ of exact exchange (DD-r²SCAN), the middle-range hybrid HISS and plain r²SCAN. Each has its own band edges and its own curves, along the line between the two charges' minima. A small v is a vacancy. These missed their lab check: 20 in HSE06, mostly in GaN, were too large by 0.17 eV on average (53% of their mean), as an offset and not a factor, though changes within a host were good to 28%."], "members": [{"member": "P_O in β-Ga₂O₃", "note": "It lies on site 2 of O's 3 kinds (4 Ga at a mean 2.01 Å in the crystal). +4 is never the stable charge. Its own record has further notes. In P_O(+5), P has left its site. In P_O(+4), P has left its site. HSE06's, DD-r²SCAN's, HISS's and r²SCAN's rest on an extended curve.", "HSE06": 2.07, "DD-r²SCAN": 2.25, "HISS": 2.25, "r²SCAN": 1.85}, {"member": "P_O in rock-salt MgO", "note": "+4 is never the stable charge. Its own record has further notes. In P_O(+5), P has left its site. In P_O(+4), P has left its site.", "HSE06": 2.66, "DD-r²SCAN": 2.88, "HISS": 2.9, "r²SCAN": 2.48}, {"member": "P_O in α-quartz SiO₂", "note": "Its own record has further notes. In P_O(+5), P has left its site. In P_O(+4), P has left its site.", "HSE06": 2.36, "DD-r²SCAN": 2.59, "HISS": 2.55, "r²SCAN": 2.22}, {"member": "P_O in α-Al₂O₃", "note": "Its own record has further notes. In P_O(+5), P has left its site. In P_O(+4), P has left its site.", "HSE06": 1.34, "DD-r²SCAN": 1.4, "HISS": 1.41, "r²SCAN": 1.27}], "agreement": {"margin": 0.03, "all methods": {"on_each_member's_sign": {"agree": 4, "disagree": 0}, "on_each_pair's_order": {"agree": 6, "disagree": 0}}, "DD-r²SCAN against HSE06": {"on_each_member's_sign": {"agree": 4, "disagree": 0}, "on_each_pair's_order": {"agree": 6, "disagree": 0}, "mean_difference": 0.172, "mean_absolute_difference_as_percent_of_the_mean_size": 8.2, "mean_absolute_difference_in_changes_between_members_as_percent_of_their_mean_size": 12.9}, "HISS against HSE06": {"on_each_member's_sign": {"agree": 4, "disagree": 0}, "on_each_pair's_order": {"agree": 6, "disagree": 0}, "mean_difference": 0.17, "mean_absolute_difference_as_percent_of_the_mean_size": 8.1, "mean_absolute_difference_in_changes_between_members_as_percent_of_their_mean_size": 12.2}, "r²SCAN against HSE06": {"on_each_member's_sign": {"agree": 4, "disagree": 0}, "on_each_pair's_order": {"agree": 6, "disagree": 0}, "mean_difference": -0.152, "mean_absolute_difference_as_percent_of_the_mean_size": 7.2, "mean_absolute_difference_in_changes_between_members_as_percent_of_their_mean_size": 11.5}}}, {"quantity": "the classical barrier to capturing an electron, in eV, where the level is in the gap and the curves give one under 2.5", "methods_and_checks": ["DFT, in supercells of 120 to 224 sites, with the screened hybrid HSE06, r²SCAN with 1/ε∞ of exact exchange (DD-r²SCAN), the middle-range hybrid HISS and plain r²SCAN. Each has its own band edges and its own curves, along the line between the two charges' minima. A small v is a vacancy. These missed their lab check: half of 16 in HSE06 were 0.12 to 2.3 eV where the measured activation energy is under 0.09, so a high one doesn't show that the real capture is slow."], "members": [{"member": "P_O in β-Ga₂O₃", "note": "It lies on site 2 of O's 3 kinds (4 Ga at a mean 2.01 Å in the crystal). +4 is never the stable charge. Its own record has further notes. In P_O(+5), P has left its site. In P_O(+4), P has left its site. HSE06's, DD-r²SCAN's, HISS's and r²SCAN's rest on an extended curve.", "HSE06": 0.06, "DD-r²SCAN": 0.0, "HISS": 0.0, "r²SCAN": 0.06}, {"member": "P_O in rock-salt MgO", "note": "+4 is never the stable charge. Its own record has further notes. In P_O(+5), P has left its site. In P_O(+4), P has left its site. HSE06's and r²SCAN's rest on an extended curve."}, {"member": "P_O in α-quartz SiO₂", "note": "Its own record has further notes. In P_O(+5), P has left its site. In P_O(+4), P has left its site. HSE06's is over 2.5."}, {"member": "P_O in α-Al₂O₃", "note": "Its own record has further notes. In P_O(+5), P has left its site. In P_O(+4), P has left its site. HSE06's is over 2.5."}]}, {"quantity": "the classical barrier to capturing a hole, in eV, where the level is in the gap and the curves give one under 2.5", "methods_and_checks": ["DFT, in supercells of 120 to 224 sites, with the screened hybrid HSE06, r²SCAN with 1/ε∞ of exact exchange (DD-r²SCAN), the middle-range hybrid HISS and plain r²SCAN. Each has its own band edges and its own curves, along the line between the two charges' minima. A small v is a vacancy. These missed their lab check: half of 16 in HSE06 were 0.12 to 2.3 eV where the measured activation energy is under 0.09, so a high one doesn't show that the real capture is slow."], "members": [{"member": "P_O in β-Ga₂O₃", "note": "It lies on site 2 of O's 3 kinds (4 Ga at a mean 2.01 Å in the crystal). +4 is never the stable charge. Its own record has further notes. In P_O(+5), P has left its site. In P_O(+4), P has left its site.", "HSE06": 0.07, "r²SCAN": 0.01}, {"member": "P_O in rock-salt MgO", "note": "+4 is never the stable charge. Its own record has further notes. In P_O(+5), P has left its site. In P_O(+4), P has left its site.", "DD-r²SCAN": 0.04, "HISS": 0.16}, {"member": "P_O in α-quartz SiO₂", "note": "Its own record has further notes. In P_O(+5), P has left its site. In P_O(+4), P has left its site.", "HSE06": 0.06, "HISS": 0.0}, {"member": "P_O in α-Al₂O₃", "note": "Its own record has further notes. In P_O(+5), P has left its site. In P_O(+4), P has left its site.", "r²SCAN": 0.0}]}]}